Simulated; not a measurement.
{"formula": "ScMgCo", "space_group": "I4mm", "property": "relaxed structure and formation energy", "method": {"name": "r²SCAN", "program": "dft", "known_error": "On magnetic metals in our tests, it missed measured formation enthalpies by 0.08 eV per atom and volumes by 2% on average. Its competing phases and elements may have used any of our builds. Put on one zero, their energies agreed within 0.13 meV per atom in nine of ten, but about one magnetic run in fifty ended in another state."}, "notes": ["A learned potential took the relaxation's first steps, and DFT finished it. No distortion of lower symmetry was looked for, except any that an order of spins or orbitals brings, so the crystal may be unstable against one.", "The hull is built from a list of measured and predicted phases of these elements, in the same method. Most of those were relaxed by a learned potential and then loosely by DFT, which in a few left the potential's cell as it was.", "In our tests the cohesive energies of 22 transition metals missed by 0.4 eV per atom on average, and a compound carries its elements' errors in proportion.", "The states at the Fermi level are averaged over about 0.1 eV.", "The formation energy is relative to hcp Sc (ferromagnetic in r²SCAN, unlike the real metal; the moments lower that metal by about 40 meV per Sc atom), hcp Mg and ferromagnetic fcc Co (lower in r²SCAN than its usual form).", "Our list of phases has no other structure of this formula, so none was compared.", "r²SCAN puts the magnetic metals Cr, Fe and Co too low in energy beside many of their compounds, so one that has been made can seem unstable, most of all where that element is among its competing phases. In our tests, the formation energies of CoSb, Co₂P, Zr₂Co, HfCo₂, FeGe, FeSi and Cr₃Si lay about 0.1 to 0.2 eV per atom above measured ones, but those of Pt's alloys with Cr or Fe (CrPt₃, FePt, FePt₃ and Fe₃Pt) lay about as far below.", "r²SCAN can give a metal moments that are too large, or that the real one lacks, and can choose the wrong order."], "structure": {"cell": {"a": 3.154, "c": 10.857}, "sites": [["Sc", "2a", 0, 0, 0], ["Mg", "2a", 0, 0, 0.2746], ["Co", "2a", 0, 0, 0.6301]], "relaxed_in": "r²SCAN", "before_relaxation": {"source": "a calculated one from the Alexandria database", "space_group": "I4mm", "cell": {"a": 3.12, "c": 10.821}, "sites": [["Sc", "2a", 0, 0, 0], ["Mg", "2a", 0, 0, 0.2743], ["Co", "2a", 0, 0, 0.6282]]}}, "values": {"formation_energy_eV_per_atom": -0.083, "energy_above_hull_meV_per_atom": 115, "cohesive_energy_eV_per_atom": 3.57, "band_gap_eV": 0.0, "states_at_fermi_level_per_eV_per_atom": 0.44, "unenhanced_sommerfeld_coefficient_mJ_per_K2_per_mol_of_atoms": 1.04, "density_g_per_cm3": 3.94, "volume_Å3_per_atom": 18.0, "magnetic_order": "ferromagnetic", "kind_of_order_is_decided_in_this_method": true, "net_moment_μB_per_formula_unit": 0.41, "dimensions_of_bonding": 3, "is_polar": true, "nearest_neighbours_Å": {"Sc–Co": 2.64, "Mg–Co": 2.73}, "neighbours": {"Sc": "4 Co at 2.64 Å, 5 Mg (1 at 2.98 and 4 at 3.31 Å) and 4 Sc at 3.15 Å", "Mg": "4 Co at 2.73 Å, 5 Sc (1 at 2.98 and 4 at 3.31 Å) and 4 Mg at 3.15 Å", "Co": "4 Sc at 2.64 Å and 4 Mg at 2.73 Å"}, "shortest_distances_of_other_pairs_Å": {"Co–Co": 3.15}, "lowest_mixture_of_other_formulas": [{"formula": "Sc3MgCo2", "space_group": "P4/mmm", "share_of_atoms": 0.5, "formation_energy_eV_per_atom": -0.259, "structure_is_from": "OQMD"}, {"formula": "ScCo2", "space_group": "Fd-3m", "share_of_atoms": 0.25, "formation_energy_eV_per_atom": -0.275, "structure_is_from": "the Materials Project"}, {"formula": "Mg", "share_of_atoms": 0.25}], "energy_above_that_mixture_meV_per_atom": 115}, "run_times": {"relaxation_and_ground_state": ["The learned potential PET-OMat, first guess at the structure, which DFT may not use (3 atoms): 8 s on 4 vCPUs (AMD EPYC).", "r²SCAN single point, 9 runs: from 6 s (3 atoms, 576 k-points, light settings) to 27 s (6 atoms, 288 k-points, spin-polarised, light settings) on 4 vCPUs (Intel Xeon), summing to 2.3 min.", "r²SCAN single point, 2 runs (spin-polarised): 17 s (6 atoms, 2,048 k-points) and 46 s (12 atoms, 1,024 k-points) on 16 vCPUs (Intel Xeon).", "r²SCAN relaxation (3 atoms, 800 k-points, spin-polarised, 5 steps): 24 s on 4 vCPUs (Intel Xeon).", "r²SCAN relaxation, 6 runs (spin-polarised, 5 steps): from 15 s (6 atoms, 392 k-points) to 36 s (3 atoms, 3,888 k-points) on 16 vCPUs (Intel Xeon), summing to 2.2 min.", "r²SCAN single point (3 atoms, 576 k-points, spin-polarised, light settings): 21 s on 4 vCPUs (Intel Xeon).", "r²SCAN single point with band energies (3 atoms, 4,096 k-points, bands at 346 k-points, spin-polarised): 26 s on 16 vCPUs (Intel Xeon).", "Together these used 71 vCPU-minutes."]}}